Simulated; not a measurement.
{"formula": "Mg3In", "space_group": "P6_3/mmc", "property": "plasma frequency and Fermi velocity", "method": {"name": "r²SCAN", "program": "The DFT code and BoltzTraP2 26.3.1", "known_error": "In our tests on 28 metals, its plasma frequencies missed the measured ones by 13% in the median and were mostly too high, most of all in the magnets Fe and FeSn, at 1.7 and 2.6 times the measured."}, "notes": ["BoltzTraP2 interpolated the bands from 1530 irreducible k-points. The sums over the Fermi surface are at 300 K, without spin–orbit coupling. The plasma frequency is Drude's, unscreened. All electrons are taken to have one mean free path λ, which isn't calculated. Correlations that make electrons heavier are left out."], "values": {"plasma_frequency_eV": 6.8, "rms_fermi_velocity_1e5_m_per_s": 9.55, "resistivity_times_mean_free_path_1e-16_ohm_m2": 10.9, "lowest_plasma_frequency_eV": 6.79, "highest_plasma_frequency_eV": 6.82, "resistivity_times_mean_free_path_along_best_axis_1e-16_ohm_m2": 10.8, "resistivity_times_mean_free_path_along_worst_axis_1e-16_ohm_m2": 10.9}, "structure": {"cell": {"a": 6.301, "c": 5.173}, "sites": [["Mg", "6h", 0.833, 0.666, 0.25], ["In", "2c", "1/3", "2/3", 0.25]], "relaxed_in": "r²SCAN", "starting_structure": "a calculated one from the Materials Project"}, "ground_state": {"method": "r²SCAN", "program": "dft", "energy_above_hull_meV_per_atom": 0, "magnetic_order": "none"}, "notes_on_the_results": {"notes": ["The plasma frequency is 6.79 eV in the ab plane and 6.82 along c, with a root mean square of 6.80.", "The resistivity times λ is 10.9 × 10⁻¹⁶ Ω m² in the ab plane and 10.8 along c, with a harmonic mean of 10.9."]}, "run_times": {"this_property": ["r²SCAN single point with band energies, 2 runs (8 atoms, 392 k-points): 10 s (bands at 50 k-points) and 15 s (bands at 112 k-points) on 4 vCPUs (AMD EPYC).", "r²SCAN single point with band energies, 7 runs (8 atoms, 392 k-points): from 8 s (bands at 270 k-points) to 35 s (bands at 1,530 k-points) on 16 vCPUs (AMD EPYC), summing to 1.7 min.", "BoltzTraP2, band interpolation and Boltzmann transport, 5 runs (8 atoms, 8 bands): from 17 s (112 irreducible k-points) to 36 s (1,530 irreducible k-points) on 4 vCPUs (AMD EPYC), summing to 1.8 min.", "Together these used 36 vCPU-minutes."]}}